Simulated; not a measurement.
{"formula": "CaCeFeN3", "space_group": "P2_1/m", "property": "magnetic ground state among collinear orders", "method": {"name": "r²SCAN", "program": "dft", "known_error": "On insulators without a U in our tests, it told rightly whether a magnet has a net moment or is an antiferromagnet in 124 of 135, missed measured ordered moments by 0.4 μB on average, and gave an order to 9 of 22 that really have none. Its competing phases and elements may have used any of our builds. Put on one zero, their energies agreed within 0.13 meV per atom in nine of ten, but about one magnetic run in fifty ended in another state."}, "notes": ["The moments are spins alone, and a site's is that within a sphere whose radius is about 0.4 of its atom's shortest bond.", "A label such as N1 counts that element's sites, in the structure's order."], "caution": "Some of these results are doubtful; see the notes after them.", "values": {"magnetic_order": "antiferromagnetic", "kind_of_order_is_decided_in_this_method": true, "net_moment_μB_per_formula_unit": 0.0, "site_moments_μB": {"Ce": [0.08, -0.08, 0.04, -0.04], "Fe": [2.65, -2.65, 2.41, -2.41], "N1": [0.11, -0.11]}, "list_of_orders": [{"order": "the ground state's order (spins opposed in 3/4 of the Fe–Fe pairs at 2.45 Å, 1/4 at 6.48 Å and 3/4 at 6.60 Å)", "energy_meV_per_magnetic_atom": -397}, {"order": "spins opposed in all of the Fe–Fe pairs at 2.45 Å, all at 6.48 Å and all at 6.60 Å", "energy_meV_per_magnetic_atom": -365}, {"order": "spins opposed in all of the Fe–Fe pairs at 2.45 Å, none at 6.48 Å and none at 6.60 Å", "energy_meV_per_magnetic_atom": -362}, {"order": "spins opposed in half of the Fe–Fe pairs at 2.45 Å, half at 6.48 Å and half at 6.60 Å", "energy_meV_per_magnetic_atom": -361}, {"order": "parallel spins", "energy_meV_per_magnetic_atom": 0}]}, "structure": {"cell": {"a": 7.052, "b": 3.479, "c": 7.595, "beta": 95.51}, "sites": [["Ca", "2e", 0.1515, 0.25, 0.1639], ["Ce", "2e", 0.6319, 0.25, 0.1751], ["Fe", "2e", 0.0788, 0.25, 0.5939], ["N", "2e", 0.1222, 0.25, 0.8404], ["N", "2e", 0.5911, 0.25, 0.8726], ["N", "2e", 0.8333, 0.25, 0.4745]], "relaxed_in": "r²SCAN", "starting_structure": "a calculated one from the Alexandria database"}, "ground_state": {"method": "r²SCAN", "program": "dft", "energy_above_hull_meV_per_atom": 97}, "notes_on_the_results": {"notes": ["By their coarse meshes of k-points, the list's energies can be several meV off.", "Spins are opposed in 3/4 of the Fe–Fe pairs at 2.45 Å and in half at 3.48 Å.", "This is the lowest state found from 24 collinear starts. The list's distances and energies, per Fe, are from rougher runs with fewer k-points, on one structure close to the final one. With the two compared states relaxed and with the full k-points, this state lies 52 meV per Fe below parallel spins. The list leaves out further states, from −2.9 up. In the list, the state at 0 is a metal.", "By our own fit to the orders' energies, the Fe–Fe pairs at 2.45 Å favour opposed spins, yet this order has 1/4 of them parallel. So a non-collinear order, which this search leaves out, is likely to be lower.", "In its magnetic order, a distortion strains the crystal by up to 0.3% and shifts atoms by up to 0.04 Å, which is averaged out in the structure that is given. Before that averaging, half of Fe has 4 N at 1.86 to 1.97 Å and half has 4 N at 1.85 to 1.93 Å.", "Without a U, the gap in r²SCAN of a compound with moments on an open d shell can be several times too narrow."]}}